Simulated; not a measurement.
{"formula": "Hf2PdZn3", "space_group": "Fmmm", "property": "relaxed structure and formation energy", "method": {"name": "r²SCAN", "program": "dft", "known_error": "On alloys and other crystals with few anions or none in our tests, it missed measured formation enthalpies by 0.05 eV per atom and volumes by 1.5% on average. Its competing phases and elements may have used any of our builds. Put on one zero, their energies agreed within 0.13 meV per atom in nine of ten, but about one magnetic run in fifty ended in another state."}, "notes": ["A learned potential took the relaxation's first steps, and DFT finished it. No distortion of lower symmetry was looked for, except any that an order of spins or orbitals brings, so the crystal may be unstable against one.", "The values with spin–orbit coupling rest on a further run, with no atom moved. All the others leave it out.", "The hull is built from a list of measured and predicted phases of these elements, in the same method. Most of those were relaxed by a learned potential and then loosely by DFT, which in a few left the potential's cell as it was.", "In our tests the cohesive energies of 22 transition metals missed by 0.4 eV per atom on average, and a compound carries its elements' errors in proportion.", "The states at the Fermi level are averaged over about 0.1 eV.", "A label such as Hf1 counts that element's sites, in the structure's order.", "The formation energy is relative to hcp Hf, fcc Pd (ferromagnetic in r²SCAN, unlike the real metal; the moments lower that metal by about 10 meV per Pd atom) and hcp Zn.", "Our list of phases has no other structure of this formula, so none was compared."], "structure": {"cell": {"a": 6.004, "b": 8.737, "c": 15.154}, "sites": [["Hf", "8f", 0.25, 0.25, 0.25], ["Hf", "8g", 0.2457, 0, 0], ["Pd", "8i", 0, 0, 0.1672], ["Zn", "8i", 0, 0, 0.3361], ["Zn", "16m", 0, 0.2472, 0.4181]], "relaxed_in": "r²SCAN", "before_relaxation": {"source": "a calculated one from the Alexandria database", "space_group": "Fmmm", "cell": {"a": 5.837, "b": 8.952, "c": 15.451}, "sites": [["Hf", "8f", 0.25, 0.25, 0.25], ["Hf", "8g", 0.2471, 0, 0], ["Pd", "8i", 0, 0, 0.1667], ["Zn", "8i", 0, 0, 0.3356], ["Zn", "16m", 0, 0.2474, 0.4177]]}}, "values": {"formation_energy_eV_per_atom": -0.382, "energy_above_hull_meV_per_atom": 54, "cohesive_energy_eV_per_atom": 3.92, "band_gap_eV": 0.0, "states_at_fermi_level_per_eV_per_atom": 0.73, "unenhanced_sommerfeld_coefficient_mJ_per_K2_per_mol_of_atoms": 1.72, "density_g_per_cm3": 11.02, "volume_Å3_per_atom": 16.56, "magnetic_order": "none", "formation_energy_with_spin_orbit_eV_per_atom": -0.38, "band_gap_with_spin_orbit_eV": 0.0, "states_at_fermi_level_with_spin_orbit_per_eV_per_atom": 0.73, "dimensions_of_bonding": 3, "is_polar": false, "nearest_neighbours_Å": {"Zn–Zn": 2.48, "Pd–Zn": 2.56, "Hf–Zn": 2.92, "Hf–Pd": 2.93}, "neighbours": {"Hf1": "4 Pd at 2.93 Å, 8 Zn (4 at 2.95 and 4 at 2.96 Å) and 2 Hf at 3.00 Å", "Hf2": "10 Zn (6 at 2.92 and 4 at 2.93 Å), 2 Pd at 2.93 Å and 2 Hf at 2.95 and 3.05 Å", "Pd": "5 Zn (3 at 2.56 and 2 at 3.00 Å) and 6 Hf at 2.93 Å", "Zn1": "2 Zn at 2.49 Å, 3 Pd (1 at 2.56 and 2 at 3.00 Å) and 6 Hf (2 at 2.92 and 4 at 2.95 Å)", "Zn2": "4 Zn (1 at 2.48, 1 at 2.49 and 2 at 3.00 Å), 1 Pd at 2.56 Å and 6 Hf (2 at 2.92, 2 at 2.93 and 2 at 2.96 Å)"}, "shortest_distances_of_other_pairs_Å": {"Pd–Pd": 3.91}, "lowest_mixture_of_other_formulas": [{"formula": "HfZn2", "space_group": "Fd-3m", "share_of_atoms": 0.5, "formation_energy_eV_per_atom": -0.288, "structure_is_from": "the Materials Project"}, {"formula": "HfPdZn", "space_group": "Cmcm", "share_of_atoms": 0.5, "formation_energy_eV_per_atom": -0.584, "structure_is_from": "OQMD"}], "energy_above_that_mixture_meV_per_atom": 54}, "notes_on_the_results": {"notes": ["No lower state came from starting with parallel or opposed spins."]}, "run_times": {"relaxation_and_ground_state": ["The learned potential PET-MAD, first guess at the structure, which DFT may not use (12 atoms): 10 s on 4 vCPUs (AMD EPYC).", "r²SCAN single point, 8 runs (12 atoms): from 22 s (189 k-points, light settings) to 65 s (189 k-points, spin-polarised, light settings) on 4 vCPUs (Intel Xeon), summing to 5.4 min.", "r²SCAN single point, 5 runs: from 19 s (12 atoms, 504 k-points) to 71 s (24 atoms, 96 k-points, spin-polarised, light settings) on 16 vCPUs (Intel Xeon), summing to 3.2 min.", "r²SCAN relaxation (12 atoms, 180 k-points, 5 steps): 15 s on 16 vCPUs (Intel Xeon).", "r²SCAN single point with band energies (12 atoms, 240 k-points, bands at 206 k-points): 27 s on 16 vCPUs (Intel Xeon).", "r²SCAN single point with density of states (12 atoms, 96 k-points, 768-point k-mesh for the density of states): 14 s on 16 vCPUs (Intel Xeon).", "r²SCAN+SOC single point with density of states (12 atoms, 96 k-points, 768-point k-mesh for the density of states): 63 s on 16 vCPUs (Intel Xeon).", "Together these used 1.7 vCPU-hours."]}}